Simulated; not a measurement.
{"formula": "Cs2CaZn2S4", "space_group": "C2/m", "property": "band gap", "method": {"name": "HSE06, without phonons or spin–orbit coupling, but for the values that name the coupling", "program": "dft", "known_error": "In our tests on 150 semiconductors to which it gave 1 to 4 eV, HSE06 missed the measured gap by 0.3 eV on average, and was up to about 1 eV too narrow in ionic ones."}, "values": {"band_gap_eV": 3.71, "gap_type": "direct", "valence_top_at": "Γ", "conduction_bottom_at": "Γ", "least_direct_gap_eV": 3.71, "band_gap_with_spin_orbit_eV": 3.7}, "structure": {"cell": {"a": 15.333, "b": 4.016, "c": 8.021, "beta": 108.25}, "sites": [["Cs", "4i", 0.1313, 0, 0.5404], ["Ca", "2a", 0, 0, 0], ["Zn", "4i", 0.3293, 0, 0.0283], ["S", "4i", 0.2027, 0, 0.1483], ["S", "4i", 0.4734, 0, 0.2227]], "relaxed_in": "r²SCAN+rVV10", "starting_structure": "a calculated one from the Alexandria database"}, "ground_state": {"method": "r²SCAN+rVV10", "program": "dft", "energy_above_hull_meV_per_atom": 9, "band_gap_eV": 3.1, "magnetic_order": "none"}, "notes_on_the_results": {"notes": ["The gap with spin–orbit coupling is HSE06's, less the 0.01 eV that the coupling takes from the gap in r²SCAN on this structure."]}, "run_times": {"this_property": ["HSE06 single point with band energies (9 atoms, 30 k-points, bands at 3 k-points): 6 s on 16 vCPUs (AMD EPYC).", "r²SCAN single point, 2 runs (9 atoms): 10 s (48 k-points) and 13 s (160 k-points) on 4 vCPUs (Intel Xeon).", "r²SCAN single point with band energies (9 atoms, 48 k-points, bands at 98 k-points): 7 s on 16 vCPUs (AMD EPYC).", "r²SCAN single point with band energies (9 atoms, 48 k-points, bands at 21 k-points): 10 s on 4 vCPUs (Intel Xeon).", "r²SCAN+SOC single point with band energies (9 atoms, 48 k-points, with a search for the band edges over many further k-points): 13 s on 16 vCPUs (Intel Xeon).", "Together these used 9.1 vCPU-minutes.", "Of these, the runs added for a study of the band edges with spin–orbit coupling (methods run: r²SCAN, r²SCAN+SOC) used 7.5 vCPU-minutes.", "A calculation may also rest on runs that weren't added for it."]}}